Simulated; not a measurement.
{"series": "Cl–O pairs in conductors", "what_changes": "the host", "about": "These values are gathered from the members' own records, and the series may have further members that aren't given here. A pair of members is compared in the methods that have both. The methods disagree on it if two put it in opposite orders, each by more than any stated margin, and it's otherwise too close to tell if one is within that margin. Signs are counted likewise. A percentage is null where the mean size is within the margin. Agreement between methods doesn't show that they're right.", "quantities": [{"quantity": "the greatest binding energy among the forms calculated, positive where the two attract, in eV", "methods_and_checks": ["Plane-wave PAW DFT in VASP 6.6.1, at 0 K and with no zero-point energy, in one periodic supercell of the ideal crystal. The learned potential PET-MAD proposed starts, and r²SCAN relaxed them. PBEsol and RPBE are single points on those structures, scaled to each one's own volume, and might themselves prefer others. All three share r²SCAN's corrections for a denser k-mesh and for elastic images. Against five measured pairs of substitutional metals in Cu and Ag, r²SCAN's mean error is 0.03 eV (29%), and it missed our mark on their differences, so close members may be out of order. It binds six measured pairs with interstitial guests in Nb and Ta 8 to 80% too weakly, which met our mark for two interstitials, and missed it for an interstitial with a substitutional guest. Compounds haven't been checked. In three tests in Al and Cu, a larger cell moved r²SCAN's values by 0.001 to 0.08 eV (2 to 60%)."], "members": [{"member": "Cu, with Cl (in place of Cu) and O (between the sites)", "note": "r²SCAN's are 2.57 Å apart.", "r²SCAN": 0.532, "PBEsol": 0.473, "RPBE": 0.444}, {"member": "CuAl₂, with Cl (off-centre in a vacancy of Al) and O (between the sites)", "note": "r²SCAN's are 2.93 Å apart. Its own record lists doubts.", "r²SCAN": 0.299, "PBEsol": 0.388, "RPBE": 0.323}, {"member": "Ir, with Cl (off-centre in a vacancy of Ir) and O (off-centre in a vacancy of Ir)", "note": "r²SCAN's are 2.69 Å apart. Its own record lists doubts.", "r²SCAN": 1.935, "PBEsol": 1.74, "RPBE": 1.717}, {"member": "Mo, with Cl (in place of Mo) and O (between the sites)", "note": "r²SCAN's are 2.36 Å apart. Its own record lists doubts.", "r²SCAN": 2.047, "PBEsol": 1.924, "RPBE": 1.817}, {"member": "NiAl, with Cl (in place of Ni) and O (off-centre in a vacancy of Ni)", "note": "r²SCAN's are 3.03 Å apart. Its own record lists doubts.", "r²SCAN": 0.684, "PBEsol": 0.482, "RPBE": 0.571}, {"member": "Rh, with Cl (in place of Rh) and O (between the sites)", "note": "r²SCAN's are 2.30 Å apart. Its own record lists doubts.", "r²SCAN": 0.983, "PBEsol": 1.112, "RPBE": 1.002}, {"member": "Ru, with Cl (off-centre in a vacancy of Ru) and O (between the sites)", "note": "r²SCAN's are 2.18 Å apart. Its own record lists doubts.", "r²SCAN": 1.428, "PBEsol": 1.502, "RPBE": 1.404}], "agreement": {"margin": 0.02, "all methods": {"on_each_member's_sign": {"agree": 7, "disagree": 0}, "on_each_pair's_order": {"agree": 20, "disagree": 0, "too_close_to_tell": 1}}, "PBEsol against r²SCAN": {"on_each_member's_sign": {"agree": 7, "disagree": 0}, "on_each_pair's_order": {"agree": 20, "disagree": 0, "too_close_to_tell": 1}, "mean_difference": -0.041, "mean_absolute_difference_as_percent_of_the_mean_size": 11.0, "mean_absolute_difference_in_changes_between_members_as_percent_of_their_mean_size": 20.0}, "RPBE against r²SCAN": {"on_each_member's_sign": {"agree": 7, "disagree": 0}, "on_each_pair's_order": {"agree": 21, "disagree": 0}, "mean_difference": -0.09, "mean_absolute_difference_as_percent_of_the_mean_size": 9.1, "mean_absolute_difference_in_changes_between_members_as_percent_of_their_mean_size": 15.1}}}, {"quantity": "the binding energy of the closest form calculated (r²SCAN's lowest of any within 0.15 Å of the least distance), positive where the two attract, in eV", "methods_and_checks": ["Plane-wave PAW DFT in VASP 6.6.1, at 0 K and with no zero-point energy, in one periodic supercell of the ideal crystal. The learned potential PET-MAD proposed starts, and r²SCAN relaxed them. PBEsol and RPBE are single points on those structures, scaled to each one's own volume, and might themselves prefer others. All three share r²SCAN's corrections for a denser k-mesh and for elastic images. Against five measured pairs of substitutional metals in Cu and Ag, r²SCAN's mean error is 0.03 eV (29%), and it missed our mark on their differences, so close members may be out of order. It binds six measured pairs with interstitial guests in Nb and Ta 8 to 80% too weakly, which met our mark for two interstitials, and missed it for an interstitial with a substitutional guest. Compounds haven't been checked. In three tests in Al and Cu, a larger cell moved r²SCAN's values by 0.001 to 0.08 eV (2 to 60%)."], "members": [{"member": "Cu, with Cl (in place of Cu) and O (between the sites)", "note": "r²SCAN's are 2.57 Å apart.", "r²SCAN": 0.532, "PBEsol": 0.473, "RPBE": 0.444}, {"member": "CuAl₂, with Cl (off-centre in a vacancy of Al) and O (between the sites)", "note": "r²SCAN's are 2.93 Å apart. Its own record lists doubts.", "r²SCAN": 0.299, "PBEsol": 0.388, "RPBE": 0.323}, {"member": "Ir, with Cl (off-centre in a vacancy of Ir) and O (off-centre in a vacancy of Ir)", "note": "r²SCAN's are 2.23 Å apart. Its own record lists doubts.", "r²SCAN": 0.897, "PBEsol": 0.925, "RPBE": 0.873}, {"member": "Mo, with Cl (in place of Mo) and O (between the sites)", "note": "r²SCAN's are 2.36 Å apart. Its own record lists doubts.", "r²SCAN": 2.047, "PBEsol": 1.924, "RPBE": 1.817}, {"member": "NiAl, with Cl (in place of Ni) and O (off-centre in a vacancy of Ni)", "note": "r²SCAN's are 2.65 Å apart. Its own record lists doubts.", "r²SCAN": 0.635, "PBEsol": 0.482, "RPBE": 0.523}, {"member": "Rh, with Cl (in place of Rh) and O (between the sites)", "note": "r²SCAN's are 2.30 Å apart. Its own record lists doubts.", "r²SCAN": 0.983, "PBEsol": 1.112, "RPBE": 1.002}, {"member": "Ru, with Cl (off-centre in a vacancy of Ru) and O (between the sites)", "note": "r²SCAN's are 2.18 Å apart. Its own record lists doubts.", "r²SCAN": 1.428, "PBEsol": 1.502, "RPBE": 1.404}], "agreement": {"margin": 0.02, "all methods": {"on_each_member's_sign": {"agree": 7, "disagree": 0}, "on_each_pair's_order": {"agree": 20, "disagree": 0, "too_close_to_tell": 1}}, "PBEsol against r²SCAN": {"on_each_member's_sign": {"agree": 7, "disagree": 0}, "on_each_pair's_order": {"agree": 20, "disagree": 0, "too_close_to_tell": 1}, "mean_difference": -0.00214, "mean_absolute_difference_as_percent_of_the_mean_size": 9.6, "mean_absolute_difference_in_changes_between_members_as_percent_of_their_mean_size": 19.0}, "RPBE against r²SCAN": {"on_each_member's_sign": {"agree": 7, "disagree": 0}, "on_each_pair's_order": {"agree": 21, "disagree": 0}, "mean_difference": -0.0621, "mean_absolute_difference_as_percent_of_the_mean_size": 7.6, "mean_absolute_difference_in_changes_between_members_as_percent_of_their_mean_size": 14.7}}}]}